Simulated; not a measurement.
{"formula": "Ta7Fe6", "space_group": "R-3m", "property": "Bader charges", "method": {"name": "r²SCAN, with Bader's analysis of the density", "program": "our DFT code", "known_error": "In our tests on over 100 crystals, our DFT code's and VASP's mean charges of an element differed by 0.01 e in the median, and by about 0.3 e at most, in perchlorates, where our DFT code's match a calculation with all the electrons."}, "notes": ["Sites are numbered by element in the order of the structure's list, and are given only where an element's atoms differ by 0.05 e or more.", "A Bader charge is not an oxidation state: in a salt it's usually smaller, and in an alloy it also counts how the atoms share the space.", "Our own script averages the atoms' charges, and gives any maximum of the density on a bond between two like atoms of a non-metal or metalloid to those atoms.", "Electrons between the atoms, as in an electride, count as an atom's unless the density has a maximum there.", "The values leave out spin–orbit coupling.", "The remaining notes are on the crystal's structure and ground state.", "r²SCAN can give a metal moments that are too large, or that the real one lacks, and can choose the wrong order."], "structure": {"cell": {"a": 4.928, "c": 27.499}, "sites": [["Ta", "3a", 0, 0, 0], ["Ta", "6c", 0, 0, 0.1667], ["Ta", "6c", 0, 0, 0.3491], ["Ta", "6c", 0, 0, 0.4526], ["Fe", "18h", 0.1642, 0.8358, 0.7443]], "relaxed_in": "r²SCAN", "starting_structure": "a calculated one from the Materials Project"}, "values": {"mean_charges_e": {"Ta": 0.48, "Fe": -0.56}, "charges_of_unlike_sites_e": {"Ta1": 0.1, "Ta2": 0.5, "Ta3": 0.62, "Ta4": 0.5}, "mean_basin_volumes_Å3": {"Ta": 16.1, "Fe": 13.3}}, "ground_state": {"method": "r²SCAN", "program": "our DFT code", "energy_above_hull_meV_per_atom": 0, "magnetic_order": "antiferromagnetic"}, "run_times": {"this_property": ["Our DFT code, r²SCAN single point with Bader charges (13 atoms, 500 k-points, spin-polarised): 69 s on 16 vCPUs (AMD EPYC)."]}}